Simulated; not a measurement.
{"formula": "Ti3Ni4Si4", "space_group": "Immm", "property": "orbital make-up of the electronic states", "method": {"name": "r²SCAN, with Löwdin's projections of the states", "program": "our DFT code", "known_error": "In our tests on 61 crystals, our DFT code and VASP agreed within 0.05 eV on a centre and 1 point on a share nine times in ten, but another choice of orbitals often changes a share by 10 to 60% of itself, and typically moves a centre by 0.1 eV, or by 0.3 for an early metal's d and 0.7 for a metal's p."}, "notes": ["Our DFT code projects the states on free atoms' orbitals, made orthogonal by Löwdin's method, and our own script averages over energy, so counts and shares are approximate.", "A shell's centre is the mean energy of the middle 80% of its filled states, over all its element's atoms, and its marks are the means around their 10% and 90% points. Its count includes its share of the bonds, so a formally empty shell has one too.", "Energies are from the Fermi level, and states are counted down to −12 eV, or −17 for Ti 3d and Si 3p. A shell may have gaps between its marks, so its centre is a mean and needn't be a level. Weight in a distant band can pull a mark far out, and the centre too.", "Densities of states are of both spins, and are converged to about 5%, except beside narrow peaks and in dips. Those at the Fermi level are averaged over about 0.1 eV, so beside a steep edge they take in its tail.", "The rest of the states lies in shells that aren't named, such as most elements' outer s, or in no orbital, as between the atoms. Most metals' empty p shells aren't projected on, so their neighbours' counts and shares take in part of that weight."], "structure": {"cell": {"a": 3.706, "b": 6.273, "c": 12.107}, "sites": [["Ti", "2a", 0, 0, 0], ["Ti", "4j", 0.5, 0, 0.3766], ["Ni", "8l", 0, 0.2998, 0.3228], ["Si", "4h", 0, 0.1934, 0.5], ["Si", "4i", 0, 0, 0.2144]], "relaxed_in": "r²SCAN", "starting_structure": "a calculated one from the Alexandria database"}, "values": {"filled_shells": {"Ti 3d": {"electrons_per_atom": 3.0, "centre_eV": -2.27, "lower_mark_eV": -5.9, "upper_mark_eV": -0.4}, "Ni 3d": {"electrons_per_atom": 8.9, "centre_eV": -2.74, "lower_mark_eV": -4.5, "upper_mark_eV": -1.3}, "Si 3p": {"electrons_per_atom": 3.2, "centre_eV": -4.04, "lower_mark_eV": -6.8, "upper_mark_eV": -1.3}}, "states_at_the_fermi_level_per_eV_per_atom": 0.17, "mean_states_per_eV_per_atom_in_ranges_from_the_fermi_level": {"−1.5 to 0 eV": 0.59, "−0.3 to 0 eV": 0.39, "0 to 0.3 eV": 0.53, "0 to 1.5 eV": 0.63}, "shares_at_the_fermi_level_percent": {"Ti 3d": 52, "Ni 3d": 31, "Si 3p": 11, "the rest": 6}, "states_at_the_fermi_level_per_eV_per_atom_of_its_element": {"Ti 3d": 0.31, "Ni 3d": 0.14, "Si 3p": 0.05}}, "ground_state": {"method": "r²SCAN", "program": "our DFT code", "energy_above_hull_meV_per_atom": 3, "magnetic_order": "none"}, "notes_on_the_results": {"notes": ["Within 1.5 eV of the Fermi level the density of states, per eV and atom and averaged over about 0.1 eV, is highest (1.15) at the lower end of that range. Within 1.5 eV of the Fermi level it is lowest (0.15) at −0.05 eV."]}, "run_times": {"this_property": ["Our DFT code, r²SCAN single point with density of states (11 atoms, 10×10×10 k-mesh, 19×19×19 k-mesh for the density of states): 56 s on 16 vCPUs (AMD EPYC)."]}}